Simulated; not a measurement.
{"formula": "Ba2Pd3InSb4", "space_group": "P-4m2", "property": "optical response and colour of a metal", "method": {"name": "r²SCAN+rVV10", "program": "dft", "known_error": "In our tests on 21 metals, its reflectance near 633 nm missed the measured one by 4 percentage points in the median, but by 19 to 28 in copper, TiN and AuAl₂, and in an earlier test by 38 in VN."}, "notes": ["The spectrum is that of independent particles, without local fields or spin–orbit coupling. The free electrons' damping isn't calculated, but taken as 0.1 eV. The transitions between bands are smeared by 0.1 eV, and their lifetimes, which would smooth peaks and dips, are left out.", "A reflectance is a flat surface's at normal incidence, and the colour is that of its mirror reflection in daylight. They and ε are means over polarisations. The film is free-standing and has that mean ε, and the sunlight is AM1.5G. The sphere is far smaller than the wavelength, and a value for a range is a mean over photon energy.", "The lowest plasmon is taken as the first energy at which ε₁ rises through zero with an ε₂ under 2, or under 5 if that zero is sharp. The strongest peak of energy loss can lie far higher. Over 8 eV ε₁ often grazes zero, so the plasmon can be many eV wide, and another zero could have counted. Its energy hasn't been tested against measurement."], "structure": {"cell": {"a": 4.774, "c": 11.158}, "sites": [["Ba", "2g", 0, 0.5, 0.2569], ["Pd", "1a", 0, 0, 0], ["Pd", "2g", 0, 0.5, 0.6156], ["In", "1b", 0.5, 0.5, 0], ["Sb", "1c", 0.5, 0.5, 0.5], ["Sb", "1d", 0, 0, 0.5], ["Sb", "2g", 0, 0.5, 0.8562]], "relaxed_in": "r²SCAN+rVV10", "starting_structure": "a calculated one from the Alexandria database"}, "values": {"unscreened_plasma_energy_of_free_electrons_eV": 3.02, "least_unscreened_plasma_energy_over_polarisations_eV": 1.78, "polarisation_of_plasmon_and_onset": "across c", "lowest_plasmon_eV": 11.9, "interband_onset_eV": null, "reflectance_percent": {"450 nm": 41, "550 nm": 42, "633 nm": 44, "650 nm": 44}, "permittivity_at_633_nm": {"ε1": 1.8, "ε2": 11}, "interband_ε2": {"0.5 eV": 75, "0.75 eV": 34, "1 eV": 20, "1.25 eV": 14, "1.5 eV": 11, "2 eV": 11, "3 eV": 11, "5 eV": 7.4}, "colour_CIELAB": {"L*": 71, "a*": 1, "b*": 2, "C*": 2}, "sunlight_absorbed_by_an_opaque_piece_percent": 48, "daylight_through_a_10_nm_film_percent": 37, "width_of_hyperbolic_range_eV": 0.0, "absorption_of_a_small_sphere_in_water_um2_per_um3": {"400 to 700 nm": 19, "700 to 1350 nm": 9.0}, "mean_interband_ε2_from_800_to_2500_nm": 26}, "ground_state": {"method": "r²SCAN+rVV10", "program": "dft", "energy_above_hull_meV_per_atom": 48, "magnetic_order": "none"}, "notes_on_the_results": {"notes": ["The free electrons' plasma energy is 3.02 eV (3.5 across c and 1.8 along c). The plasmon is given for light polarised across c, where the crystal conducts best. That polarisation's ε₁ first rises through zero at 2.12 eV, but with an ε₂ of 11 that is too damped to count as a plasmon. The lowest zero that is sharp, or has little loss, is the plasmon at 11.90 eV.", "For light polarised across c, the ε₂ of the transitions between bands is already over 1 at 0.3 eV, the lowest energy that is looked at, so no onset is given. A clear window, in which it stays under 1 just above the plasmon, is looked for only where the plasmon lies under 5 eV.", "At 633 nm, by axis, ε is −1.1 + 12i across c and 7.6 + 11i along c. Depending on the polarisation, it reflects 47% across c and 38% along c, a contrast of 9 points.", "The absorption of a small sphere of it in water has no strong, clear peak between 0.5 and 5 eV, but rises to 64 μm² per μm³ by 5 eV. The sphere's plasmon needs ε₁ near −3.5 and a small ε₂.", "From 1.37 eV to 2.11 eV, ε₁ is negative for one polarisation and positive for another, and that is the widest of several such stretches. But to count as hyperbolic it has to be larger in size than ε₂ in both, and no such range is 0.05 eV wide. Within that stretch it comes nearest at 1.50 eV, where ε is −3.9 + 12i across c and 3.1 + 10i along c."]}, "run_times": {"this_property": ["r²SCAN+rVV10 single point with independent-particle optics (10 atoms, 256 k-points, 128-point k-mesh for the optics, 170 bands, k·p interpolation between the k-points): 2.1 min on 4 vCPUs (AMD EPYC)."]}}